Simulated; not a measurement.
{"material": "amorphous SiO₂/largely crystalline HfO₂ with an oxide layer of 50% Ga and 50% Sc, at 3.6×10¹⁴ cations/cm²", "family": "thinner and thicker dipole layers between amorphous silica and largely crystalline hafnia", "design": {"dopant": "Sc", "codopant": "Ga", "share": 50, "cations": 4}, "added_cations_1e14_per_cm2": {"Ga": 1.81, "Sc": 1.81}, "method": "Learned potentials made this structure. NEP89 quenched the two films, and PET-MAD relaxed them, and then, with every mass set to 25 u, melted the middle of the stack at 5000 K, held it at 3200 K for 4.5 ps, cooled it to 1400 K in 9 ps and then to 100 K, and relaxed it. r²SCAN at 500 eV (PAW, Γ point, dipole correction) then relaxed it for up to 12 steps, towards 0.12 eV/Å. Atoms tagged 0 stayed where the potentials put them, and those tagged 2 moved as one body. The undoped stacks' and crystalline oxides' values were calculated beforehand in the DFT code, with the same PAW files. A threshold shift is the vacuum step of a blank, which is the same stack with a layer of HfO₂, less this stack's. The blank's layer has as many cations as this one. What HSE06 adds to the blank is taken from a blank with eight. No cell was tested for whether bonds still join the silica to the hafnia.", "check_against_measurements": "At this dose the method failed its check. With La, Al and Y, mean shifts from the blank were 0.165 V off, where predicting no shift gives 0.166, though the three came out in the measured order. From the stack with no layer, which wasn't the check's zero, they were 0.05 V off. The measured values were interpolated or scaled from other doses, and the other elements and quantities are unchecked at this one. No measured shift was compared for Ga. Measured with Sc alone, in other stacks: −0.05 V for a whole film of its oxide, with fixed charge taken out (Adachi et al., ECS Transactions 11(4), 157, 2007).", "limits": "There is no silicon channel, gate metal or fixed charge, and the layer was put at the interface by hand. The potentials have no explicit long-range electrostatics. PET-MAD's energies favour large dipoles more than r²SCAN's do, so it probably exaggerates differences between layers. The slab's free faces can set its gap. The melt's height is fixed by an assumed volume for each oxide, which the added thickness mostly repeats.", "note": "This is one small glass. Its step scatters from glass to glass by 0.6 to 1.2 V, depending on the layer, so only the mean of many is a prediction. A state's shares are as the DFT code divides it among the atoms, and another division would give other shares.", "zero_of_the_shifts": "The blank only adds HfO₂ to HfO₂, which should shift nothing, yet its vacuum step lies 0.21 ± 0.05 V from that of the stack with no layer, for an unknown cause. So the zero of these shifts is unsure by about that much, and those from the blank were mostly more negative than the measured ones. This layer's mean shift is negative from the blank and positive from the stack with no layer, so the calculation doesn't show which way it moves a threshold.", "threshold_shift_of_all_cells_V": {"mean": -0.055, "standard_error": 0.077, "cells": 127, "mean_from_the_stack_with_no_layer": 0.153}, "r2SCAN": {"vacuum_step_hafnia_less_silica_eV": -2.351, "slab_gap_eV": 3.821, "highest_filled_state_shares": {"Si": 0.04, "O": 0.95, "Hf": 0.0, "Ga": 0.0, "Sc": 0.02}, "lowest_empty_state_shares": {"Si": 0.0, "O": 0.4, "Hf": 0.6, "Ga": 0.0, "Sc": 0.0}, "threshold_shift_V": 0.773, "largest_force_left_eV_per_angstrom": 0.105, "dopants": {"Ga": {"effective_coordination_number": 3.87, "oxygen_bond_angstrom": 1.852, "share_of_its_oxygens_on_Si": 0.71, "share_of_its_oxygens_on_Hf": 0.57}, "Sc": {"effective_coordination_number": 3.94, "oxygen_bond_angstrom": 2.012, "share_of_its_oxygens_on_Si": 0.67, "share_of_its_oxygens_on_Hf": 0.33}}, "Si_O_Si_bridges": 42, "oxygens_on_one_Si": 12, "O_O_bonds": 0}, "structure_from_the_learned_potentials": {"cell_angstrom": [10.5, 10.5, 28.0], "elements": "Si O O O O Si O Si O O O O O O O O Si O O O O Si Si O Si Si Si Si O O O O O O O O O Si O O O Si Si O O O Si O Si Si Si Si O O Si O O O O O O O Si Si O O Si Si O Si O O O O O O O Hf O O O O O O Hf Hf Hf Hf Hf Hf Hf O O Hf Hf Hf Hf Hf Hf Hf Hf Hf Hf O O O O O Hf O O O Hf O O Hf O O O O O O O O O O O O O Hf O O Hf O O O O O Hf O O O O O Ga O O Sc Ga O O O O Sc", "tags": "0000011001100101111111111000100010000001101111100111010010010100111111102211121211121211122221211111122122122111212211122212221222112222111221121111111111", "positions_angstrom": [[9.438, 1.567, 7.56], [3.667, 6.087, 7.72], [10.252, 8.343, 5.94], [7.912, 2.169, 7.713], [0.241, 3.894, 8.842], [5.28, 6.61, 13.983], [5.448, 0.466, 13.502], [0.986, 3.529, 7.468], [6.335, 0.138, 7.475], [8.094, 8.972, 12.544], [4.136, 0.851, 11.24], [3.45, 8.221, 9.243], [4.907, 9.695, 5.583], [1.172, 2.05, 11.076], [9.073, 8.654, 8.439], [2.515, 3.686, 12.635], [3.377, 4.028, 13.998], [5.962, 2.557, 11.861], [1.559, 5.672, 10.137], [6.998, 9.298, 16.507], [4.636, 7.966, 14.757], [6.854, 8.198, 11.749], [5.791, 2.155, 13.406], [6.129, 7.066, 12.685], [0.044, 5.175, 9.836], [6.342, 1.71, 7.83], [2.511, 9.424, 8.653], [1.383, 8.343, 6.143], [0.154, 8.877, 13.405], [2.467, 2.821, 7.591], [5.47, 8.047, 7.523], [5.261, 2.635, 7.014], [8.368, 4.899, 13.478], [9.355, 0.16, 6.78], [1.267, 4.969, 6.794], [10.402, 2.577, 6.705], [9.43, 6.233, 9.18], [3.481, 10.419, 5.995], [10.253, 1.352, 8.954], [1.706, 10.274, 9.771], [4.938, 6.31, 9.805], [2.72, 5.62, 6.473], [3.154, 8.779, 14.456], [9.731, 4.74, 11.168], [5.907, 1.758, 9.388], [5.711, 9.299, 11.467], [1.27, 2.552, 12.628], [7.583, 8.795, 6.195], [6.082, 9.27, 6.66], [4.959, 2.165, 10.618], [4.616, 10.184, 12.253], [8.97, 7.656, 9.702], [2.229, 6.995, 5.71], [10.037, 0.071, 11.372], [9.071, 9.065, 6.851], [2.196, 9.582, 5.425], [10.413, 3.263, 13.145], [1.453, 8.596, 7.749], [3.56, 4.339, 5.807], [7.469, 7.669, 10.355], [3.37, 10.364, 7.635], [9.956, 8.068, 10.932], [4.518, 7.212, 8.532], [3.714, 2.834, 6.494], [7.12, 2.149, 14.266], [4.117, 5.51, 13.642], [9.698, 9.157, 12.104], [9.816, 4.727, 12.783], [1.498, 1.344, 13.638], [0.529, 0.801, 10.273], [3.47, 9.204, 12.882], [3.457, 1.497, 5.564], [0.404, 9.938, 20.549], [3.908, 2.164, 20.757], [6.287, 6.213, 15.194], [9.12, 7.022, 15.322], [5.604, 0.791, 18.569], [7.407, 0.692, 22.138], [8.122, 4.235, 16.581], [7.403, 9.938, 20.55], [5.784, 4.145, 18.881], [4.172, 6.314, 17.197], [2.067, 3.523, 18.868], [5.655, 7.099, 22.568], [7.584, 4.947, 18.461], [3.906, 0.69, 22.136], [7.37, 0.325, 15.048], [7.332, 10.336, 18.383], [2.303, 7.497, 17.313], [2.155, 8.529, 21.033], [9.156, 3.282, 21.053], [9.154, 4.656, 22.522], [2.157, 1.842, 22.573], [9.319, 7.518, 17.33], [5.656, 8.529, 21.033], [0.459, 10.287, 18.338], [2.085, 2.602, 16.9], [9.23, 2.415, 17.183], [5.637, 7.731, 16.892], [3.896, 4.66, 18.413], [3.972, 10.231, 18.518], [7.405, 5.948, 22.148], [3.905, 5.949, 22.147], [5.746, 8.689, 18.83], [9.155, 7.098, 22.568], [5.654, 9.903, 22.5], [7.571, 1.285, 16.778], [2.153, 4.656, 22.522], [5.656, 3.281, 21.054], [2.091, 7.58, 14.963], [9.317, 6.098, 18.799], [2.309, 0.833, 18.161], [0.405, 5.948, 22.146], [4.616, 2.986, 14.105], [3.903, 4.689, 20.568], [0.406, 0.692, 22.136], [9.228, 0.893, 18.596], [9.163, 0.158, 14.684], [3.94, 3.132, 17.227], [0.404, 4.69, 20.567], [5.655, 4.657, 22.522], [7.406, 4.69, 20.567], [2.074, 8.802, 18.892], [0.406, 2.167, 20.758], [9.158, 9.901, 22.501], [2.154, 7.098, 22.566], [0.349, 8.978, 16.833], [3.906, 7.412, 20.751], [0.404, 7.412, 20.75], [9.156, 8.528, 21.033], [2.259, 6.048, 18.74], [9.086, 3.52, 18.902], [2.157, 3.281, 21.053], [9.156, 1.841, 22.575], [7.405, 7.412, 20.75], [7.407, 2.166, 20.759], [0.373, 1.216, 16.611], [4.003, 3.376, 10.238], [0.521, 5.01, 18.498], [5.658, 1.841, 22.575], [2.156, 9.903, 22.501], [3.913, 8.88, 17.048], [9.062, 8.887, 18.811], [3.901, 9.937, 20.548], [0.278, 7.239, 14.366], [2.429, 3.832, 15.259], [7.288, 6.732, 17.546], [3.424, 5.186, 10.488], [8.019, 5.451, 15.137], [0.554, 6.464, 17.003], [0.374, 5.846, 13.28], [0.363, 3.706, 16.973], [2.623, 10.07, 15.198], [0.667, 0.062, 14.83]]}, "structure_after_r2SCAN": {"cell_angstrom": [10.5, 10.5, 28.0], "elements": "Si O O O O Si O Si O O O O O O O O Si O O O O Si Si O Si Si Si Si O O O O O O O O O Si O O O Si Si O O O Si O Si Si Si Si O O Si O O O O O O O Si Si O O Si Si O Si O O O O O O O Hf O O O O O O Hf Hf Hf Hf Hf Hf Hf O O Hf Hf Hf Hf Hf Hf Hf Hf Hf Hf O O O O O Hf O O O Hf O O Hf O O O O O O O O O O O O O Hf O O Hf O O O O O Hf O O O O O Ga O O Sc Ga O O O O Sc", "tags": "0000011001100101111111111000100010000001101111100111010010010100111111102211121211121211122221211111122122122111212211122212221222112222111221121111111111", "positions_angstrom": [[9.438, 1.567, 7.56], [3.667, 6.087, 7.72], [10.252, 8.343, 5.94], [7.912, 2.169, 7.713], [0.241, 3.894, 8.842], [5.531, 6.825, 13.93], [5.518, 0.668, 13.358], [0.986, 3.529, 7.468], [6.335, 0.138, 7.475], [8.264, 9.154, 12.532], [4.157, 0.958, 11.112], [3.45, 8.221, 9.243], [4.907, 9.695, 5.583], [1.316, 2.182, 10.969], [9.073, 8.654, 8.439], [2.804, 3.914, 12.416], [3.611, 4.261, 13.834], [5.848, 2.812, 11.736], [1.584, 5.741, 10.032], [7.501, 9.639, 16.32], [4.9, 8.218, 14.631], [7.023, 8.401, 11.71], [5.863, 2.326, 13.259], [6.341, 7.249, 12.622], [0.084, 5.202, 9.788], [6.342, 1.71, 7.83], [2.511, 9.424, 8.653], [1.383, 8.343, 6.143], [0.385, 9.031, 13.325], [2.467, 2.821, 7.591], [5.47, 8.047, 7.523], [5.261, 2.635, 7.014], [8.655, 5.017, 13.478], [9.355, 0.16, 6.78], [1.267, 4.969, 6.794], [10.402, 2.577, 6.705], [9.43, 6.233, 9.18], [3.481, 10.419, 5.995], [10.253, 1.352, 8.954], [1.753, 10.316, 9.764], [4.97, 6.33, 9.802], [2.72, 5.62, 6.473], [3.395, 8.937, 14.27], [9.864, 4.771, 11.166], [5.976, 1.77, 9.389], [5.901, 9.504, 11.383], [1.57, 2.718, 12.485], [7.583, 8.795, 6.195], [6.082, 9.27, 6.66], [4.937, 2.28, 10.483], [4.744, 10.352, 12.116], [9.057, 7.685, 9.703], [2.229, 6.995, 5.71], [10.174, 0.212, 11.374], [9.071, 9.065, 6.851], [2.196, 9.582, 5.425], [10.757, 3.41, 13.127], [1.453, 8.596, 7.749], [3.56, 4.339, 5.807], [7.576, 7.76, 10.36], [3.37, 10.364, 7.635], [10.062, 8.16, 10.903], [4.518, 7.212, 8.532], [3.714, 2.834, 6.494], [7.284, 2.354, 13.966], [4.391, 5.718, 13.605], [9.872, 9.285, 12.062], [10.081, 4.84, 12.752], [1.971, 1.55, 13.485], [0.628, 0.903, 10.235], [3.629, 9.314, 12.701], [3.457, 1.497, 5.564], [0.832, 10.477, 20.379], [4.336, 2.703, 20.588], [6.587, 6.522, 15.129], [9.444, 7.283, 15.212], [6.045, 1.286, 18.314], [7.835, 1.231, 21.968], [8.437, 4.581, 16.476], [7.831, 10.477, 20.381], [6.174, 4.556, 18.747], [4.576, 6.801, 17.082], [2.488, 4.016, 18.711], [6.083, 7.638, 22.399], [7.969, 5.384, 18.315], [4.334, 1.229, 21.967], [7.789, 0.646, 14.809], [7.76, 10.791, 18.19], [2.729, 7.959, 17.152], [2.583, 9.068, 20.864], [9.584, 3.821, 20.884], [9.582, 5.195, 22.353], [2.584, 2.381, 22.403], [9.653, 7.985, 17.16], [6.084, 9.068, 20.864], [0.851, 10.758, 18.136], [2.443, 3.07, 16.748], [9.622, 2.863, 17.032], [6.045, 8.178, 16.723], [4.304, 5.138, 18.244], [4.415, 10.729, 18.337], [7.832, 6.487, 21.978], [4.333, 6.488, 21.978], [6.194, 9.207, 18.668], [9.582, 7.637, 22.399], [6.082, 10.442, 22.331], [8.073, 1.628, 16.518], [2.581, 5.195, 22.352], [6.084, 3.82, 20.884], [2.396, 7.723, 14.811], [9.688, 6.571, 18.623], [2.74, 1.302, 17.948], [0.833, 6.487, 21.977], [4.772, 3.164, 14.081], [4.331, 5.228, 20.399], [0.834, 1.231, 21.967], [9.635, 1.384, 18.461], [9.556, 0.588, 14.34], [4.287, 3.718, 16.951], [0.832, 5.229, 20.397], [6.083, 5.196, 22.352], [7.834, 5.23, 20.398], [2.457, 9.298, 18.691], [0.834, 2.706, 20.588], [9.586, 10.44, 22.332], [2.582, 7.637, 22.397], [0.603, 9.492, 16.614], [4.333, 7.951, 20.582], [0.832, 7.951, 20.58], [9.584, 9.066, 20.864], [2.662, 6.53, 18.575], [9.504, 4.005, 18.76], [2.585, 3.82, 20.884], [9.584, 2.38, 22.406], [7.833, 7.95, 20.581], [7.835, 2.705, 20.589], [0.752, 1.662, 16.423], [3.975, 3.406, 9.941], [0.904, 5.51, 18.339], [6.086, 2.38, 22.406], [2.584, 10.442, 22.332], [4.373, 9.353, 16.913], [9.478, 9.37, 18.661], [4.328, 10.476, 20.379], [0.594, 7.402, 14.235], [2.574, 4.144, 15.023], [7.635, 7.154, 17.431], [3.43, 5.194, 10.376], [8.309, 5.775, 15.035], [0.934, 6.994, 16.895], [0.634, 5.994, 13.169], [0.728, 4.178, 16.848], [2.881, 10.178, 15.089], [0.998, 0.35, 14.693]]}, "run_times": ["melt and quench of 2 cells with the learned potential PET-MAD, 64 runs (154 atoms): 1,962 to 5,348 s each on 4 vCPUs (AMD EPYC, Intel Xeon).", "r²SCAN relaxation, 128 runs (154 atoms): 89 to 797 s each on 16 vCPUs (AMD EPYC, Intel Xeon).", "HSE06 single point, 4 runs (154 atoms): 390 to 873 s each on 16 vCPUs (AMD EPYC, Intel Xeon)."]}